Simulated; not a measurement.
{"formula": "Tc5Si3", "space_group": "I4/mcm", "property": "electric field gradients and quadrupole couplings", "method": {"name": "r²SCAN", "program": "dft", "known_error": "In our tests on 74 crystals, 83 quadrupole couplings of various elements lay typically 10% from the measured ones, and within 25% four times in five, though small ones can be far off."}, "notes": ["The gradients are for atoms at rest. Vzz is the tensor's principal value of largest size. A coupling is the size of eQVzz/h, for the isotope's tabulated quadrupole moment Q (Stone, IAEA, INDC(NDS)-0833, 2021). A site's number counts its element's sites in the structure's order."], "caution": "Some of these results are doubtful; see the notes after them.", "values": {"sites": {"Tc1": {"Vzz_1e21_V_per_m2": 2.13, "asymmetry": 0.0, "Vzz_axis": "along c (towards a neighbouring Tc)", "isotope": "99Tc", "quadrupole_coupling_size_MHz": 6.65, "highest_NQR_line_MHz": 1.11}, "Tc2": {"Vzz_1e21_V_per_m2": 6.37, "asymmetry": 0.76, "Vzz_axis": "along c", "isotope": "99Tc", "quadrupole_coupling_size_MHz": 19.9, "highest_NQR_line_MHz": 3.15}, "Si1": {"Vzz_1e21_V_per_m2": 2.45, "asymmetry": 0.0}, "Si2": {"Vzz_1e21_V_per_m2": 4.06, "asymmetry": 0.29}}}, "structure": {"cell": {"a": 9.396, "c": 4.813}, "sites": [["Tc", "4b", 0, 0.5, 0.25], ["Tc", "16k", 0.0751, 0.2222, 0], ["Si", "4a", 0, 0, 0.25], ["Si", "8h", 0.1701, 0.6701, 0]], "relaxed_in": "r²SCAN", "starting_structure": "a calculated one from the Open Quantum Materials Database"}, "ground_state": {"method": "r²SCAN", "program": "dft", "energy_above_hull_meV_per_atom": 24, "magnetic_order": "none"}, "notes_on_the_results": {"notes": ["By Löwdin's projections, Tc1's d orbitals hold 6.19 electrons, and dxy + dx²−y² − (dxz + dyz)/2 − dz² is +0.22, with z along the axis of Vzz; Tc2's d orbitals hold 6.29 electrons, and dxy + dx²−y² − (dxz + dyz)/2 − dz² is +0.16, with z along the axis of Vzz. These counts move charge from anions to cations, so they compare only between sites with like neighbours, and to about 0.03 electron. A positive imbalance makes Vzz more positive, but uneven p orbitals, which aren't counted, often outweigh it.", "At Si1 and Si2, a coarser mesh of k-points may change the gradient by up to a quarter, or by 0.04 × 10²¹ V/m² where it is small."]}, "run_times": {"this_property": ["r²SCAN single point with electric field gradients (16 atoms, 1,029 k-points): 14 s on 16 vCPUs (AMD EPYC).", "r²SCAN single point with electric field gradients (16 atoms, 500 k-points): 24 s on 4 vCPUs (AMD EPYC).", "r²SCAN single point (16 atoms, 500 k-points): 36 s on 4 vCPUs (AMD EPYC).", "Together these used 7.7 vCPU-minutes."]}}